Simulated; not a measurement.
{"material": "amorphous Nb₅₉Ga₃₁La₁₀ oxide", "family": "optical oxide films and glasses", "design": {"base": "Nb", "second": "Ga", "second_percent": 31, "third": "La", "third_percent": 10, "fourth": null, "fourth_percent": 0}, "nominal_atomic_percent": {"Ga": 10.03, "La": 3.24, "Nb": 19.09, "O": 67.64}, "method": "One cell of this glass, which learned potentials quenched from the melt and DFT then relaxed. One cell's values scatter about the glass's. Springs kept the hot anions from pairing. So fast a quench leaves more disorder than a real glass has, and the composition may really crystallise or unmix. VASP then calculated the cells in r²SCAN+rVV10 at one k-point, without spin. A cell counts as relaxed if no force is over 0.15 eV/Å. A learned potential proposes how the ions follow a strain or a field, and directions in which it slides are pinned. That can leave one cell's modulus a fifth too high. The moduli are Voigt's averages, an upper bound. Neighbours are counted within 1.32 times the cation's usual distance to its three nearest anions, and their means are over the cations. The mean bond length averages each kind of bond's median. The formation energy is from the elements' crystals and molecules, whose runs had their own cutoff and k-meshes, with no correction. The electrons' responses are plain r²SCAN's. The spectrum is of independent electrons on a finer mesh, with the empty bands raised by HSE06's shift. Tauc's line is fitted where α is 30,000 to 200,000 per cm, and no gap is given where it ends well below the cells' lowest transitions. The index is at 633 nm, from ε∞ in a finite field, with that spectrum's dispersion.", "check_against_measurements": {"summary": "Against measurements on dense films and bulk glasses of oxides and oxynitrides, this method's mean error, and its root-mean-square error in a change, were: density 1% low and 5% (45 cases); Young's modulus 18% low and 21% (29 cases); index 1% high and 3% (34 cases); dielectric constant κ 3% low and 37% (76 cases); Tauc gap 13% low and 23% (31 cases, and 1 with no value). Over amorphous materials of all sorts, they were 1% high and 2% for 50 bond lengths, and 1% high and 13% for 53 coordination numbers. No formation energy or thermal conductivity was compared.", "properties": {"density": {"bar": "met", "least_change_taken_as_resolved": "12%"}, "Young's modulus": {"bar": "missed, with an error in a change of 21% (23% among films), against a bar of 11% and 64% for predicting no change", "least_change_taken_as_resolved": "26%"}, "refractive index": {"bar": "missed, with an error in a change of 4.1% among films, against a bar of 3.5% and 19% for predicting no change", "least_change_taken_as_resolved": "7%"}, "dielectric constant κ": {"bar": "missed, with an error in a change of 37% (45% among films), against a bar of 15% and 90% for predicting no change", "least_change_taken_as_resolved": "57%"}, "Tauc gap": {"bar": "missed, with an error in a change of 23%, against a bar of 9% and 39% for predicting no change", "least_change_taken_as_resolved": "26%"}, "mean bond length": {"bar": "missed, with an error in a change of 2.7% among films, against a bar of 2% and 22% for predicting no change", "least_change_taken_as_resolved": "4%"}, "mean coordination number": {"bar": "missed, with an error in a change of 13% (15% among films), against a bar of 10% and 69% for predicting no change", "least_change_taken_as_resolved": "17%"}}}, "atoms_in_the_cell": {"Ga": 10, "La": 3, "Nb": 19, "O": 67}, "density_g_per_cm3": 4.858, "youngs_modulus_gpa": 97.352, "mean_coordination": 5.531, "mean_bond_length_angstrom": 2.027, "formation_energy_ev_per_atom": -2.732, "static_dielectric_constant": 18.734, "refractive_index": 2.086, "tauc_gap_ev": 4.336, "bulk_modulus_gpa": 89.01, "shear_modulus_gpa": 36.94, "electronic_dielectric_constant": 4.163, "hse06_gap_between_levels_at_gamma_ev": 4.326, "failures": [], "structure_from_the_learned_potential": {"cubic_cell_side_angstrom": 11.229, "positions_angstrom": {"Ga": [[3.745, 4.144, 4.664], [11.084, 2.779, 1.249], [1.779, 7.858, 11.123], [7.005, 7.607, 3.217], [10.054, 11.087, 2.266], [1.245, 0.724, 3.598], [11.014, 6.198, 7.157], [8.021, 3.53, 1.697], [8.776, 11.095, 8.02], [6.189, 1.194, 7.367]], "La": [[4.853, 6.068, 7.616], [9.515, 8.99, 5.027], [9.684, 5.176, 4.203]], "Nb": [[3.874, 2.342, 9.111], [3.194, 9.412, 2.287], [0.132, 10.265, 10.428], [2.144, 4.425, 10.373], [9.479, 1.336, 4.775], [3.82, 10.039, 10.175], [2.152, 8.371, 7.883], [5.587, 10.26, 4.805], [6.505, 1.371, 10.839], [8.455, 7.685, 8.654], [0.834, 2.949, 6.258], [1.88, 5.63, 2.009], [6.742, 3.949, 5.148], [6.378, 8.896, 11.207], [5.51, 5.708, 0.881], [2.62, 0.108, 6.777], [0.18, 1.899, 9.228], [4.474, 1.545, 2.647], [9.474, 8.24, 1.054]], "O": [[7.41, 8.54, 1.598], [8.767, 9.233, 7.657], [6.318, 2.813, 6.617], [11.093, 2.572, 4.651], [5.776, 0.407, 3.613], [10.476, 7.189, 5.76], [4.398, 9.026, 3.609], [5.357, 2.077, 1.066], [10.691, 2.18, 7.48], [0.211, 1.126, 2.003], [4.633, 9.038, 0.657], [8.483, 2.833, 5.135], [9.887, 9.223, 2.647], [4.966, 2.937, 3.974], [3.841, 10.699, 5.582], [0.001, 8.408, 0.227], [7.321, 0.748, 8.792], [8.588, 7.093, 3.838], [1.667, 1.108, 5.505], [7.715, 5.266, 5.827], [1.419, 6.052, 11.082], [0.814, 3.902, 9.232], [2.49, 3.744, 5.907], [1.429, 6.663, 7.767], [5.668, 2.676, 9.537], [5.05, 5.098, 5.564], [5.483, 9.338, 9.524], [9.452, 6.537, 1.303], [9.903, 10.544, 0.423], [3.096, 5.062, 3.243], [1.963, 1.851, 7.959], [2.47, 7.57, 1.688], [9.781, 6.439, 8.508], [4.409, 0.58, 10.233], [10.25, 0.168, 9.084], [0.468, 5.888, 3.014], [3.543, 4.288, 8.92], [11.107, 4.572, 6.33], [2.694, 1.842, 3.082], [2.761, 2.578, 10.609], [2.955, 10.312, 8.54], [1.507, 9.782, 6.652], [2.988, 8.003, 9.672], [10.841, 11.145, 4.211], [9.025, 0.198, 6.208], [7.343, 4.154, 3.307], [6.387, 10.921, 6.329], [2.165, 9.776, 0.121], [7.918, 2.107, 0.442], [8.676, 0.8, 3.168], [6.892, 8.929, 4.526], [3.786, 5.086, 0.474], [6.905, 6.96, 8.11], [10.531, 2.472, 10.733], [1.206, 0.559, 10.171], [5.681, 6.557, 2.524], [3.73, 7.934, 7.034], [1.333, 3.929, 1.059], [6.868, 4.529, 0.637], [0.479, 9.063, 9.069], [8.332, 8.371, 10.441], [1.844, 10.193, 3.187], [4.308, 1.166, 7.598], [9.768, 3.641, 2.159], [3.925, 11.114, 1.836], [6.79, 10.804, 0.092], [5.949, 6.957, 10.814]]}}, "structure_relaxed_by_dft": {"cubic_cell_side_angstrom": 11.054, "positions_angstrom": {"Ga": [[3.479, 3.648, 4.082], [10.802, 2.927, 1.108], [1.542, 7.792, 10.708], [7.122, 7.439, 3.586], [9.809, 0.057, 2.191], [1.419, 0.934, 3.303], [0.25, 5.81, 7.381], [7.816, 2.772, 1.935], [8.777, 10.918, 7.905], [6.14, 0.825, 7.082]], "La": [[5.207, 6.356, 6.731], [10.135, 9.135, 5.173], [9.51, 5.119, 3.925]], "Nb": [[4.689, 3.124, 8.509], [2.725, 9.227, 2.195], [0.23, 10.413, 10.214], [2.535, 5.014, 9.495], [8.757, 1.432, 4.662], [3.821, 9.808, 9.879], [1.929, 8.328, 7.558], [4.839, 9.442, 5.16], [6.614, 0.954, 10.632], [8.549, 7.491, 8.679], [0.585, 2.982, 6.017], [1.901, 5.375, 1.617], [6.342, 3.702, 5.255], [6.162, 8.442, 0.24], [5.251, 5.274, 1.416], [2.42, 0.358, 6.587], [0.227, 2.314, 8.988], [4.734, 0.988, 2.897], [9.307, 8.141, 1.162]], "O": [[7.259, 8.342, 1.901], [8.914, 9.053, 7.717], [5.977, 3.76, 7.192], [10.143, 2.713, 4.744], [5.642, 10.626, 3.78], [0.494, 7.571, 6.488], [3.702, 8.658, 3.604], [5.745, 1.351, 1.424], [10.259, 2.475, 7.418], [0.165, 1.338, 1.986], [4.443, 8.91, 0.789], [7.061, 1.826, 5.821], [9.728, 9.252, 2.608], [5.139, 2.599, 3.967], [3.564, 0.057, 5.167], [10.869, 8.389, 0.057], [7.215, 0.602, 8.622], [8.762, 7.394, 4.389], [1.215, 1.262, 5.146], [7.267, 5.266, 5.348], [1.237, 5.949, 10.67], [0.886, 4.181, 8.521], [2.118, 3.771, 5.327], [1.99, 6.293, 7.914], [5.837, 2.692, 9.812], [4.668, 4.72, 5.155], [5.43, 8.866, 9.496], [9.468, 6.522, 1.788], [9.875, 10.665, 0.354], [3.549, 4.85, 2.593], [1.689, 1.921, 7.435], [2.143, 7.477, 1.483], [9.916, 6.306, 8.488], [4.628, 0.334, 10.243], [10.278, 0.344, 8.818], [0.753, 5.456, 2.986], [4.211, 5.089, 8.503], [10.809, 4.784, 5.96], [2.919, 2.032, 3.133], [2.991, 3.16, 9.471], [3.004, 10.285, 8.181], [1.25, 9.971, 6.396], [2.906, 7.937, 9.375], [10.113, 0.182, 4.1], [8.806, 0.052, 6.088], [7.743, 3.174, 3.886], [5.792, 10.181, 6.563], [2.067, 9.732, 11.05], [8.003, 1.869, 0.266], [8.268, 1.044, 2.771], [6.0, 7.982, 4.964], [3.616, 5.247, 0.117], [7.074, 6.752, 8.003], [10.295, 2.87, 10.39], [1.213, 0.962, 10.075], [6.018, 6.135, 2.855], [3.59, 8.353, 6.407], [1.379, 3.734, 0.946], [6.371, 3.876, 1.371], [0.631, 9.042, 8.85], [8.156, 7.963, 10.492], [1.324, 10.093, 3.091], [4.429, 1.542, 7.406], [9.43, 3.706, 1.984], [3.497, 10.961, 1.969], [7.008, 10.263, 0.062], [5.952, 6.546, 0.174]]}}, "run_times": ["melt and quench on the learned potential PET-MAD-S 1.6 (with VASP's single points, to correct its pressure), 6 runs (98 to 99 atoms): 7,814 to 10,681 s each on 4 vCPUs (AMD EPYC).", "r²SCAN+rVV10 relaxation in VASP, 6 runs (98 to 99 atoms): 792 to 5,470 s each on 16 vCPUs (AMD EPYC, Intel Xeon).", "r²SCAN response to a field in VASP, 4 runs (99 atoms): 2,125 to 4,527 s each on 16 vCPUs (AMD EPYC, Intel Xeon).", "r²SCAN response to a field in VASP (again, by damped steps, as the Born charges had missed their sum rule), 2 runs (99 atoms): 5,686 to 6,095 s each on 16 vCPUs (AMD EPYC).", "r²SCAN+rVV10 force constants in VASP, 4 runs (99 atoms): 1,266 to 1,693 s each on 16 vCPUs (AMD EPYC, Intel Xeon).", "r²SCAN+rVV10 elastic constants in VASP, 5 runs (99 atoms): 2,176 to 3,264 s each on 16 vCPUs (AMD EPYC, Intel Xeon).", "HSE06 levels in VASP, 4 runs (99 atoms): 354 to 417 s each on 16 vCPUs (AMD EPYC, Intel Xeon).", "r²SCAN optical spectrum in VASP, 4 runs (99 atoms): 974 to 1,708 s each on 16 vCPUs (AMD EPYC).", "r²SCAN+rVV10 elastic constants in VASP, with no result: 2,952 s on 16 vCPUs (Intel Xeon)."]}